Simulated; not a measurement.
{"formula": "SnNbMoO6", "space_group": "P4_2nm", "property": "orbital make-up of the electronic states", "method": {"name": "r²SCAN+U (U = 2.7 eV on Mo), with Löwdin's projections of the states", "program": "our DFT code", "known_error": "In our tests on eleven compounds of Cr to Ni, VASP's U, which acts on other orbitals than our DFT code's, gave the d states 1 to 9 points more of the valence edge, in one made the lowest empty state another band's, and moved the d states' centre up by up to 0.4 eV and the anion's p down by up to 0.6 in the five where those were compared, while another choice of orbitals often changes a share by 10 to 60% of itself."}, "notes": ["Our DFT code projects the states on free atoms' orbitals, made orthogonal by Löwdin's method, and our own script averages over energy, so counts and shares are approximate.", "A shell's centre is the mean energy of the middle 80% of its filled states, over all its element's atoms, and its marks are the means around their 10% and 90% points. Its count includes its share of the bonds, so a formally empty shell has one too.", "What a shell has below the lowest energy that is counted, as in the 2s bands of N, O and F, is left out, so its count can be short.", "Energies are from the valence-band top, and states are counted down to −12 eV, or −17 for Sn 5s. A shell may have gaps between its marks, so its centre is a mean and needn't be a level. Weight in a distant band can pull a mark far out, and the centre too.", "The U lowers the filled states of the shell that it acts on and raises the empty ones, so these figures depend on its size.", "The shares of the highest filled and the lowest empty state are means over any states that are degenerate with them. Those within 0.3 eV can differ, since a flatter band nearby can outweigh that state.", "The rest of the states lies in shells that aren't named, such as most elements' outer s, or in no orbital, as between the atoms. Most metals' empty p shells aren't projected on, so their neighbours' counts and shares take in part of that weight.", "These states are calculated without spin–orbit coupling, which would split Sn 5p.", "The remaining notes are on the crystal's structure and ground state.", "The gap in r²SCAN+U may be too narrow, but a U on Mo or W can also open a gap in a crystal that is really a metal.", "r²SCAN+U can choose the wrong magnetic order, or give one to a crystal that really has none."], "values": {"filled_shells": {"Sn 5s": {"electrons_per_atom": 0.6, "centre_eV": -7.9, "lower_mark_eV": -8.5, "upper_mark_eV": -3.9}, "Sn 5p": {"electrons_per_atom": 0.8, "centre_eV": -5.66, "lower_mark_eV": -6.8, "upper_mark_eV": -3.2}, "Nb 4d": {"electrons_per_atom": 2.5, "centre_eV": -5.24, "lower_mark_eV": -7.1, "upper_mark_eV": -2.9}, "Mo 4d": {"electrons_per_atom": 4.0, "centre_eV": -2.71, "lower_mark_eV": -6.1, "upper_mark_eV": -0.2}, "O 2p": {"electrons_per_atom": 5.0, "centre_eV": -3.98, "lower_mark_eV": -6.5, "upper_mark_eV": -2.1}}, "shares_within_0.3_eV_of_the_valence_band_top_percent": {"Mo 4d": 55, "O 2p": 40, "Nb 4d": 3, "the rest": 2}, "shares_within_0.3_eV_of_the_conduction_band_bottom_percent": {"Nb 4d": 65, "O 2p": 14, "Sn 5s": 11, "Mo 4d": 6, "Sn 5p": 1, "the rest": 3}, "shares_of_the_highest_filled_state_percent": {"Mo 4d": 55, "O 2p": 42, "Nb 4d": 1, "Sn 5p": 1, "the rest": 2}, "shares_of_the_lowest_empty_state_percent": {"Nb 4d": 63, "O 2p": 13, "Sn 5s": 12, "Mo 4d": 8, "the rest": 4}}, "structure": {"cell": {"a": 4.781, "c": 9.5}, "sites": [["Sn", "2a", 0, 0, 0], ["Nb", "2a", 0, 0, 0.3359], ["Mo", "2a", 0, 0, 0.6672], ["O", "4c", 0.1876, 0.1876, 0.1716], ["O", "4c", 0.196, 0.196, 0.4889], ["O", "4c", 0.202, 0.202, 0.8376]], "relaxed_in": "r²SCAN+U (U = 2.7 eV on Mo)", "starting_structure": "a calculated one from the Alexandria database"}, "ground_state": {"method": "r²SCAN+U", "program": "our DFT code", "energy_above_hull_meV_per_atom": 16, "magnetic_order": "antiferromagnetic"}, "run_times": {"this_property": ["Our DFT code, r²SCAN+U single point with density of states (18 atoms, 108 k-points, 864-point k-mesh for the density of states, spin-polarised): 98 s on 16 vCPUs (AMD EPYC)."]}}